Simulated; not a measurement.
{"kind": "the pinning of a ferroelectric domain wall by a point defect", "material": "HfO₂", "phase": "the polar orthorhombic phase (Pca2₁), with its long axis a, its polar and spacer layers of oxygen stacked along b, and its polar axis c. Its non-polar parent is taken as the cubic fluorite", "condition": "on its own relaxed lattice", "wall": "head-to-tail 90° wall on (011), a twin that exchanges b and c, by the operation (a,c,b)", "domains": "B is A under the operation (a,c,b) about a cation's site of the cubic fluorite. The tetragonal pattern is the oxygen columns' alternating shift along a.", "route": "As the wall moves, each oxygen stays within its own tetrahedron of cations.", "defect": "Y in place of Hf, with a charge of −1", "site": "at (0, 0, 0) of the non-polar parent's cell", "method": "Plane-wave PAW DFT at 0 K, with no applied field and no zero-point energy, in our DFT code, whose builds are named with the runs below. The main method is r²SCAN+rVV10, on whose forces the structures were relaxed. The periodic cell has 264 sites and two walls, and is 39 Å long. Its vectors are held at the clean cell's, midway through a step. The defect repeats every 8.8 Å along the wall, one to 74 Å², and every energy is for that area. A uniform background balances its charge, with no correction. Its images make a charged sheet, whose field can attract a wall that is more polarisable than a domain. One wall was put at 4 places, 3.6 Å apart. At each, the defect began on its own site, wherever the switching had carried that, and its diffusion wasn't searched. Deep in a domain the defect lies 11.8 Å or more from either wall. Each time DFT relaxed it, the learned potential PET-MAD then relaxed 11 shaken copies, and DFT tried the lowest other forms that it found, and those from the wall's other places, if any. PET-MAD also relaxed up to 10 starts each time with one nearby oxygen moved by about 1 Å. DFT tried up to three low forms from those, and any like forms from the other places, short of a hop, which lowered none of the structures. A wall's stated distance leaves out any slide or lean of under a fifth of a step. At its lowest place, the host's moves and any empty site count from a clean cell whose wall lies only about there, which can shift them by 0.1 Å or more. A climbing elastic band joins each place to the next. It began on the clean wall's path, and on another too where PET-MAD found a lower one from other orders of the moving rows. The values in r²SCAN, PBEsol, LDA and HSE06 are single points on the main method's structures, stretched to each one's own lattice, which tend to agree better than separate relaxations would. Our DFT code's energies are on a shifted 2×2×1 k-mesh, at a cutoff of 540 eV (510 in HSE06). Its search for lower electronic states was on for each of those points, which were closed shells, without spin.", "numerical_checks": "For 55 cases in AlN, GaN and ZnO, a cell of 1.5 or 2 times the area, with longer columns, changed 54 bindings by 0.012 eV on average (7% of their mean size, and 0.15 eV at most, though some under 0.04 eV rose by half or more), and one by 0.22 eV, or 46% (GaN's N vacancy with a charge of +3, which took another form in the wider cell). But the barrier through the defect, less the clean wall's, fell in 46 of the 47 that have one, on average by about 100% of its mean size, and in nine enough to change its sign. For three defects in PbTiO₃, at 2.25 times the area, those two changes were 27% and 87%. For six at HfO₂'s Pbca wall, at twice the area, they were 7% and 104%, and for a charged vacancy the second changed sign. At another of HfO₂'s (010) walls three bindings fell by 8 to 38%, most for a charged vacancy that had held the wall partway through a step. So barriers, and such bindings, hold only for the cell that is named. Other walls of fluorites, and the niobates, hadn't been compared so. In 16 cases VASP's bindings on the same structures differed by 4% on average. Three times as many shaken copies changed none of 15 defects in AlN, HfO₂ and PbTiO₃ by over 1 meV, but shakes can miss a lower form altogether. Only fluorites can have had such starts, and the method says if they did. ", "series": ["The head-to-tail 90° wall on (011), a twin that exchanges b and c, by the operation (a,c,b), moving so that each oxygen stays within its own tetrahedron of cations, in HfO₂, on its own relaxed lattice, with a defect at (0, 0, 0) of the non-polar parent's cell, in a supercell of 264 sites, changing the defect", "The head-to-tail 90° wall on (011), a twin that exchanges b and c, by the operation (a,c,b), moving so that each oxygen stays within its own tetrahedron of cations, with Y in place of a cation, with a charge of −1, at (0, 0, 0) of the non-polar parent's cell, in a supercell of 264 sites, changing the crystal"], "lab_check": "No measured wall energy, barrier or binding energy was found for HfO₂ or ZrO₂, so these values are unchecked. Of the first twelve 180° walls calculated in Hf₀.₅Zr₀.₅O₂, the main method's lowest is the one that is locally Pbca, which is the one that has been imaged (PMC8814215). That is a weak test, since earlier calculations agree. A preprint's line scans find more La at two of HfO₂'s walls than in the domains (arXiv:2603.15041), and our mark, set beforehand, was that La paired with a vacancy binds by over 0.05 eV at more than half of the walls. It does so at four of the six that were calculated, one of them by only 0.07 eV, and the other two give no binding, since the vacancy hops. That too is weak, as it tests only a sign, and our rule for telling a hop was settled after those runs.", "doubts": ["Some of these results are doubtful; see the notes after them."], "frame": "The wall lies in the xy plane, with the domain A above it and B below, and a step moves it upwards, so that B grows. From the non-polar parent, A's cations are shifted against its anions towards +x, and B's towards −x, and at a 90° wall both towards +z as well. A row is a line of atoms along x.", "meanings": "The binding energy is how far the lowest of the wall's places lies below the defect deep in the domain that it prefers. It's about zero or negative for a defect that repels the wall. The highest climb is the largest rise from any place to a later one as the wall passes, where steps beyond those calculated are taken to have the clean barrier.", "binding_energy_eV": {"r²SCAN+rVV10": 0.041, "r²SCAN": 0.028, "PBEsol": 0.028, "LDA": 0.041, "HSE06": 0.027}, "energy_deep_in_B_less_that_deep_in_A_eV": {"r²SCAN+rVV10": 0.001, "r²SCAN": 0.001, "PBEsol": 0.001, "LDA": 0.001, "HSE06": 0.002}, "clean_wall's_barrier_eV": {"r²SCAN+rVV10": 0.069, "r²SCAN": 0.064, "PBEsol": 0.079, "LDA": 0.088, "HSE06": 0.06}, "barrier_of_the_step_through_the_defect_upwards_and_downwards_eV": {"r²SCAN+rVV10": [0.017, 0.204], "r²SCAN": [0.018, 0.19], "PBEsol": [0.023, 0.185], "LDA": [0.021, 0.193], "HSE06": [0.019, 0.183]}, "highest_climb_to_pass_the_defect_upwards_and_downwards_eV": {"r²SCAN+rVV10": [0.257, 0.297], "r²SCAN": [0.23, 0.259], "PBEsol": [0.244, 0.272], "LDA": [0.273, 0.314], "HSE06": [0.219, 0.246]}, "agreement": "The methods agree on the sign of the defect's binding energy to the wall, and span 34% of the largest value. The methods agree on the sign of the barrier of the step through the defect, as the mean of its two directions, less the clean wall's, and span 54% of the largest value. The methods agree on the sign of the highest climb to pass the defect, in the harder direction, less the clean wall's barrier, and span 18% of the largest value.", "as_the_wall_passes": {"states": ["defect deep in A", "wall 6.0 Å below the defect", "top of band 1", "wall 2.4 Å below the defect", "top of band 2", "wall 2.1 Å above the defect", "top of band 3", "wall 4.7 Å above the defect", "defect deep in B"], "energies_eV": {"r²SCAN+rVV10": [0.0, 0.085, 0.257, 0.177, 0.193, -0.01, 0.007, -0.041, 0.001], "r²SCAN": [0.0, 0.072, 0.23, 0.177, 0.195, 0.004, 0.006, -0.028, 0.001], "PBEsol": [0.0, 0.068, 0.244, 0.163, 0.187, 0.001, 0.022, -0.028, 0.001], "LDA": [0.0, 0.078, 0.273, 0.152, 0.173, -0.02, 0.024, -0.041, 0.001], "HSE06": [0.0, 0.07, 0.219, 0.17, 0.189, 0.006, 0.0, -0.027, 0.002]}}, "in_r²SCAN+rVV10": {"clean_wall_energy_mJ_per_m2": 348, "single_domain": {"lattice_Å": {"a": 5.231, "b": 5.018, "c": 5.043}, "change_of_polarisation_as_the_wall_passes_by_Berry_phases_µC_per_cm2": 76.6}, "deep_in_A": {"Y in place of Hf": {"distances_to_the_nearest_counter_ions_Å": [2.14, 2.21, 2.26, 2.28, 2.3, 2.33, 2.33, 3.19], "Bader_charge": 2.24}, "furthest_move_of_a_host_atom": "O, by 0.17 Å"}, "deep_in_B": {"Y in place of Hf": {"distances_to_the_nearest_counter_ions_Å": [2.14, 2.21, 2.26, 2.28, 2.3, 2.33, 2.33, 3.19], "Bader_charge": 2.24}, "furthest_move_of_a_host_atom": "O, by 0.16 Å"}, "at_the_lowest_of_the_wall's_places": {"Y in place of Hf": {"distances_to_the_nearest_counter_ions_Å": [2.14, 2.21, 2.27, 2.29, 2.29, 2.32, 2.34, 3.15], "Bader_charge": 2.25}, "furthest_move_of_a_host_atom": "O, by 0.16 Å"}}, "from_the_last_filled_level_to_the_first_empty_one_on_the_k-mesh_deep_in_A_deep_in_B_and_at_the_lowest_place_eV": {"about": "The charged sheet bends the bands across this cell, which can narrow these by 1 eV or more, and in a squat cell its images can widen them. So they're neither the crystal's gap nor a lone defect's level.", "r²SCAN+rVV10": [4.77, 4.77, 4.79], "HSE06": [5.87, 5.87, 5.89], "with_the_walls_and_no_defect": {"r²SCAN+rVV10": 4.98, "HSE06": 6.11}}, "structure_in_r²SCAN+rVV10": {"about": "The atoms within 3.9 Å of the defect at the lowest of the wall's places, in Å from it.", "atoms": ["Y 0.000 0.000 0.000", "O -1.835 -0.882 -0.674", "O 1.696 -1.413 -0.162", "O -1.280 1.866 -0.170", "O 0.689 0.615 -2.094", "O 0.100 1.129 1.991", "O 1.913 1.311 0.102", "O -0.070 -1.606 1.705", "O 0.084 -1.999 -2.436", "Hf 1.785 2.339 -1.762", "Hf 3.440 -0.266 -0.097", "Hf -1.762 2.371 1.809", "Hf -0.124 -0.283 3.500", "Hf 1.656 2.615 1.712", "O -3.092 0.644 1.608", "Hf 1.703 -2.631 1.717", "O -1.180 -3.416 -0.186", "Hf -0.107 -0.280 -3.682", "Hf -1.922 -2.553 -1.885", "Hf -3.703 -0.286 -0.092", "Hf -1.902 2.678 -1.881", "Hf -1.770 -2.851 1.792", "Hf 1.787 -2.886 -1.738", "O 1.884 -0.959 3.234"]}, "notes_on_the_results": {"doubts": ["The potential steps by 0.10 V at the wall, and the periodic cell distorts that, which can move this charged defect's energies by about 0.05 eV."]}, "run_times": ["r²SCAN+rVV10 relaxation of the unit cell in our DFT code, with starts or steps proposed by the learned potential PET-MAD, and its Berry phases (12 atoms): 73 s on 8 vCPUs (AMD EPYC).", "r²SCAN+rVV10 relaxations and elastic bands of a clean wall in our DFT code, with starts or steps proposed by the learned potential PET-MAD (132 atoms): 3,622 s on 8 vCPUs (AMD EPYC).", "r²SCAN+rVV10 single points in our DFT code, with a search for lower electronic states (132 atoms): 1,053 s on 8 vCPUs (AMD EPYC).", "r²SCAN+rVV10 relaxations and elastic bands of the clean wall in the defect's cell, in our DFT code, with starts or steps proposed by the learned potential PET-MAD (264 atoms): 4,125 s on 32 vCPUs (AMD EPYC).", "r²SCAN+rVV10 relaxations of the defect with the wall at one place, in our DFT code, with starts or steps proposed by the learned potential PET-MAD, 6 runs (264 atoms): 423 to 1,149 s each on 16 vCPUs (AMD EPYC, Intel Xeon).", "r²SCAN+rVV10 relaxations in our DFT code, where the defect's forms at the wall's places differed, from each other's (264 atoms): 2,311 s on 16 vCPUs (AMD EPYC).", "a search by the learned potential PET-MAD for forms of the defect with one anion moved far, and r²SCAN+rVV10 relaxations in our DFT code of any low ones, 6 runs: 86 to 149 s each on 16 vCPUs (AMD EPYC, AMD EPYC 9R45, Intel Xeon, Intel Xeon 6975P-C).", "r²SCAN+rVV10 elastic bands of one step of the wall, in our DFT code, with starts or steps proposed by the learned potential PET-MAD, 3 runs (264 atoms): 2,844 to 3,210 s each on 16 vCPUs (AMD EPYC).", "r²SCAN+rVV10 single points in our DFT code, with a search for lower electronic states, 2 runs (264 atoms): 2,126 to 10,015 s each on 16 vCPUs (AMD EPYC, Intel Xeon Platinum 8488C).", "r²SCAN relaxation of the unit cell in our DFT code, with starts or steps proposed by the learned potential PET-MAD, and its Berry phases (12 atoms): 61 s on 8 vCPUs (AMD EPYC).", "r²SCAN single points in our DFT code, with a search for lower electronic states, 2 runs (264 atoms): 1,973 to 4,319 s each on 16 vCPUs (AMD EPYC).", "PBEsol relaxation of the unit cell in our DFT code, with starts or steps proposed by the learned potential PET-MAD, and its Berry phases (12 atoms): 63 s on 8 vCPUs (AMD EPYC).", "PBEsol single points in our DFT code, with a search for lower electronic states, 2 runs (264 atoms): 509 to 2,355 s each on 16 vCPUs (AMD EPYC, Intel Xeon Platinum 8488C).", "LDA relaxation of the unit cell in our DFT code, with starts or steps proposed by the learned potential PET-MAD, and its Berry phases (12 atoms): 55 s on 8 vCPUs (AMD EPYC).", "LDA single points in our DFT code, with a search for lower electronic states, 2 runs (264 atoms): 508 to 1,115 s each on 16 vCPUs (AMD EPYC).", "HSE06 relaxation of the unit cell in our DFT code, with starts or steps proposed by the learned potential PET-MAD (12 atoms): 63 s on 8 vCPUs (AMD EPYC).", "HSE06 single points in our DFT code, with a search for lower electronic states, 2 runs (264 atoms): 263 to 450 s each on one H100."]}